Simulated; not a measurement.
{"formula": "SrMnO3", "space_group": "C2/m", "property": "Bader charges", "method": {"name": "r²SCAN+U (U = 1.7 eV on Mn), with Bader's analysis of the density", "program": "our DFT code", "known_error": "In our tests on over 100 crystals, our DFT code's and VASP's mean charges of an element differed by 0.01 e in the median, and by about 0.3 e at most, in perchlorates, where our DFT code's match a calculation with all the electrons."}, "notes": ["A Bader charge is not an oxidation state: in a salt it's usually smaller, and in an alloy it also counts how the atoms share the space.", "Our own script averages the atoms' charges, and gives any maximum of the density on a bond between two like atoms of a non-metal or metalloid to those atoms.", "The remaining notes are on the crystal's structure and ground state.", "In our tests on oxides, the gap in r²SCAN with a U missed measured ones by 0.5 eV on average, and was about as often too wide as too narrow.", "r²SCAN+U can choose the wrong magnetic order, or give one to a crystal that really has none."], "values": {"mean_charges_e": {"Sr": 1.67, "Mn": 1.9, "O": -1.19}, "mean_basin_volumes_Å3": {"Sr": 16.6, "Mn": 6.5, "O": 13.1}}, "structure": {"cell": {"a": 9.588, "b": 5.455, "c": 4.857, "beta": 99.94}, "sites": [["Sr", "4i", 0.3324, 0, 0.2635], ["Mn", "2a", 0, 0, 0], ["Mn", "2c", 0, 0, 0.5], ["O", "4i", 0.1545, 0, 0.806], ["O", "8j", 0.0775, 0.2311, 0.2795]], "relaxed_in": "r²SCAN+U (U = 1.7 eV on Mn)", "starting_structure": "a calculated one from the Alexandria database"}, "ground_state": {"method": "r²SCAN+U", "program": "our DFT code", "energy_above_hull_meV_per_atom": 44, "magnetic_order": "antiferromagnetic"}, "notes_on_the_results": {"notes": ["The remaining notes are on the crystal's structure and ground state.", "The crystal lies 44 meV per atom above another structure of this formula, one from the Materials Project in space group C222_1."]}, "run_times": {"this_property": ["Our DFT code, r²SCAN+U single point with Bader charges (20 atoms, 168 k-points, spin-polarised): 63 s on 16 vCPUs (Intel Xeon)."]}}